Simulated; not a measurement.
{"formula": "AgZn2InTe4", "space_group": "I-42m", "property": "point defect", "of": {"defect": "Mg on In's site"}, "method": {"name": "r²SCAN+rVV10 supercell at one k-point, searched from several starting structures in PBEsol, corrected for its size, and set against HSE06's band edges", "program": "VASP 6.6.1, with our DFT code for the band edges and the permittivity, and pydefect 0.10.1 for the correction", "known_error": "Twenty-four acceptors' levels were 0.26 eV from measured ones on average, and mostly too deep; formation energies were 0.5 eV off for Schottky and Frenkel pairs, nearly all in halides, and a like calculation of neutral oxygen vacancies was 0.8 eV off."}, "notes": ["Charges from +1 to −1 were calculated, in a supercell of 48 atoms whose images lie 11.7 Å apart. There, at one mean-value k-point, away from Γ, VASP relaxed nine defect structures with PBEsol, and then, with r²SCAN+rVV10, the best at each charge that the defect held. A relaxation stops, often at its first step in the second functional, once it is predicted to gain under 4 meV more in the first or 8 meV in the second, and that gain is counted. One that runs out of steps may have up to 50 meV left. The size correction (after Kumagai and Oba) uses a static permittivity of 11.1 to 11.4 by axis.", "Only the nearest neighbours are listed, so longer bonds may be left out.", "The remaining notes are on the crystal's structure and ground state.", "r²SCAN+rVV10 puts Cu's and Ag's filled d levels too high, so such a compound's gap is typically 0.6 to 1.1 eV too narrow, and can close.", "With spin–orbit coupling a gap in r²SCAN+rVV10 is usually too narrow, so it needn't be nearer the real one than the gap without."], "structure": {"cell": {"a": 6.259, "c": 12.526}, "sites": [["Ag", "2a", 0, 0, 0], ["Zn", "4d", 0, 0.5, 0.25], ["In", "2b", 0, 0, 0.5], ["Te", "8i", 0.2472, 0.2472, 0.1335]], "relaxed_in": "r²SCAN+rVV10", "starting_structure": "a calculated one from the Materials Project"}, "values": {"host_band_gap_eV": 1.53, "stable_charges": [0, -1], "transition_levels": [{"charges": "0/-1", "above_valence_band_eV": 0.05, "below_conduction_band_eV": 1.48, "kind": "shallow acceptor"}], "formation_energy_with_fermi_level_at_valence_band_top_eV": {"+1": 1.55, "0": 0.83, "-1": 0.89}, "formation_energy_with_fermi_level_in_mid_gap_eV": 0.12, "growth_for_these_energies": {"favours_the_defect": "most", "chemical_potentials_from_elements_at_0_K_eV": {"Mg": -1.97, "In": -1.05}, "in_equilibrium_with": ["the phases into which the crystal would decompose, in its place", "solid AgInTe₂ from the Materials Project", "solid Ag₂Te from the Materials Project", "solid MgTe from the Materials Project", "solid MgTe₂ from the Materials Project"]}}, "ground_state": {"method": "r²SCAN+rVV10", "program": "our DFT code", "energy_above_hull_meV_per_atom": 10, "magnetic_order": "none"}, "notes_on_the_results": {"notes": ["Aligned by the mean electrostatic potential, HSE06's valence-band top lies 0.26 eV below r²SCAN+rVV10's, and its conduction-band bottom 0.20 eV above r²SCAN+rVV10's, whose gap is 1.07 eV with the supercell's settings. These values leave out spin–orbit coupling, which narrows the ground state's gap by 0.24 eV. Unless it is said below, a deep level stays put while those edges move, so its depth changes by that edge's shift.", "The level (0/−1) is shallow: no deeper state of its hole was found by a search that began in PBEsol, and a hydrogen-like model with a calculated band mass of 0.5 free-electron masses binds it by roughly 0.054 eV. No positive state was found to be stable in the gap (though the crossing (+1/−1) lies only 0.33 eV inside the valence band).", "At a charge of −1, it has 4 Te at 2.75 Å, where In had 4 Te at 2.79 Å.", "At a charge of +1 it or the atoms near it can rearrange, but the best such structure that was found misses being stable by 0.72 eV where it comes nearest: it has 4 Te at 2.66 to 2.86 Å, where In had 4 Te at 2.79 Å, and lies 0.6 Å off the site, and 2 Te atoms have moved 0.7 to 0.8 Å off their sites, and two Te have formed a bond of 3.07 Å.", "These energies put the crystal 10 meV per atom above its competing phases of other formulas, which is within the functional's error, so it is taken as level with them, which narrows the chemical potentials' range or fixes them.", "With the Fermi level less than 0.65 eV below the conduction-band bottom its energy is below zero, so it would form until it had pushed the Fermi level back."]}, "run_times": {"this_property": ["Our DFT code, r²SCAN single point, 2 runs (8 atoms): 7 s (36 k-points) and 28 s (147 k-points) on 4 vCPUs.", "Our DFT code, r²SCAN single point with band energies, 2 runs (8 atoms, 36 k-points): 11 s (bands at 10 k-points) and 14 s (bands at 39 k-points) on 4 vCPUs (Intel Xeon 6975P-C).", "Our DFT code, HSE06 single point with band energies (8 atoms, 75 k-points, bands at 3 k-points): 88 s on 16 vCPUs (AMD EPYC).", "Our DFT code, r²SCAN single point with band energies (8 atoms, 75 k-points, bands at 4 k-points): 11 s on 4 vCPUs (AMD EPYC).", "Our DFT code, r²SCAN DFPT Γ-point phonons, permittivity and Born charges with their ground state (8 atoms, 5×5×5 k-mesh, 7×7×7 k-mesh for the density and further k-points of its own for the field's response): 1.7 min on 16 vCPUs (AMD EPYC).", "pydefect, finite-size charge corrections, 9 runs: 2 to 3 s each on 4 vCPUs (AMD EPYC), summing to 20 s.", "Its runs, timed or not, include those on the perfect crystal, and any on an element, but not those behind its hull of competing phases."]}}